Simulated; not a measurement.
{"formula": "Pb3O4", "space_group": "P4_2/mbc", "property": "the gap in a hybrid made for molecules, with unscreened exchange at long range", "method": {"name": "a long-range corrected hybrid, starting from the crystal as relaxed in r²SCAN", "program": "dft", "settings": {"hybrid": "LC-wPBE"}, "run_in": "LC-ωPBE", "as_run": ["The DFT code calculated the crystal as relaxed in r²SCAN, with no atom moved, in LC-ωPBE, which has no exact exchange at short range and 100% at long range, on PBE."], "in_general": "CAM-B3LYP (Yanai et al., 2004) and LC-ωPBE (Vydrov and Scuseria, 2006) lack a crystal's screening. Spin–orbit coupling and zero-point motion are left out. Allowing for those, in our tests CAM-B3LYP's gaps were 1 to 3 eV too wide in semiconductors and main-group oxides, and LC-ωPBE's 4 to 5, reaching 5 and 7 with partly filled d shells. CAM-B3LYP was within about 1 eV in alkali halides and alkaline-earth fluorides. The DFT code gives the levels and the moments. Our own scripts find the band edges, taking levels between the k-mesh's points from a like hybrid of shorter range.", "caveats": ["Spin–orbit coupling, which is left out, may narrow this gap. In our tests on 186 insulators with lead, pooled over methods from PBE and r²SCAN to hybrids and G₀W₀, it took 0.3 eV off the gap in the median, and up to 1.4."]}, "notes": ["The DFT code calculated the crystal as relaxed in r²SCAN, with no atom moved, in LC-ωPBE, which has no exact exchange at short range and 100% at long range, on PBE."], "structure": {"cell": {"a": 8.902, "c": 6.631}, "sites": [["Pb", "4d", 0, 0.5, 0.25], ["Pb", "8h", 0.1453, 0.1641, 0], ["O", "8g", 0.3289, 0.8289, 0.25], ["O", "8h", 0.0945, 0.6342, 0]], "relaxed_in": "r²SCAN", "starting_structure": "a measured one from the Crystallography Open Database"}, "values": {"band_gap_by_LC-ωPBE_in_eV": 6.68}, "notes_on_the_results": {"notes": ["Band gap (LC-ωPBE): 6.68 eV, indirect, from M to Γ. The least direct gap is 6.76 eV, at Γ. Spin–orbit coupling, which is left out, may narrow this gap. In our tests on 186 insulators with lead, pooled over methods from PBE and r²SCAN to hybrids and G₀W₀, it took 0.3 eV off the gap in the median, and up to 1.4. r²SCAN's own gap is 1.52 eV, and its least direct gap is 1.60 eV."]}, "run_times": {"this_calculation": ["LC-ωPBE single point (28 atoms, 16 k-points): 74 s on 16 vCPUs (AMD EPYC)."]}}